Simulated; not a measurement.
{"formula": "GaAlTeO6", "space_group": "P4_2nm", "property": "elastic stiffness", "method": {"name": "r²SCAN, from the stresses under strains of about 1% with the atoms relaxed, at 0 K", "program": "dft", "known_error": "In our tests of r²SCAN on semiconductors and insulators without moments, the bulk modulus was typically 6% from the measured one (167 crystals), and the shear modulus 4%, mostly too high (57)."}, "notes": ["The constants are the independent ones, in Voigt's notation, with x along a and y in the plane of a and b.", "The first three moduli are a polycrystal's, as Hill's means of Reuss's and Voigt's bounds, and they give the sound speeds and the Debye temperature. The hydrostatic bulk modulus is a single crystal's, in the limit of zero pressure. The minimum conductivity is Cahill's estimate of what vibrations alone would carry in the same solid fully disordered, at high temperature, and isn't the crystal's.", "An elastically stable crystal can still have unstable vibrations.", "The values leave out spin–orbit coupling.", "The remaining notes are on the crystal's structure and ground state.", "The gap in r²SCAN is typically 20 to 30% too narrow, by our tests."], "structure": {"cell": {"a": 4.506, "c": 8.854}, "sites": [["Ga", "2a", 0, 0, 0], ["Al", "2a", 0, 0, 0.3303], ["Te", "2a", 0, 0, 0.6654], ["O", "4c", 0.1907, 0.1907, 0.4973], ["O", "4c", 0.1965, 0.1965, 0.1697], ["O", "4c", 0.1988, 0.1988, 0.8283]], "relaxed_in": "r²SCAN", "starting_structure": "a calculated one from the Alexandria database"}, "values": {"bulk_modulus_GPa": 221, "shear_modulus_GPa": 130, "young_modulus_GPa": 325, "poisson_ratio": 0.26, "elastically_stable": true, "elastic_constants_GPa": {"C11": 305, "C12": 174, "C13": 144, "C33": 487, "C44": 134, "C66": 217}, "density_g_per_cm3": 5.92, "hydrostatic_bulk_modulus_GPa": 219, "bulk_modulus_bounds_GPa": [219, 224], "shear_modulus_bounds_GPa": [120, 139], "universal_anisotropy_index": 0.86, "bulk_over_shear_modulus": 1.71, "young_moduli_along_x_y_z_GPa": [197, 197, 401], "linear_compressibilities_along_x_y_z_per_TPa": [1.79, 1.79, 1.0], "longitudinal_sound_speed_km_per_s": 8.16, "transverse_sound_speed_km_per_s": 4.68, "mean_sound_speed_km_per_s": 5.2, "debye_temperature_K": 718, "minimum_lattice_thermal_conductivity_W_per_m_K": 2.1}, "ground_state": {"method": "r²SCAN", "program": "dft", "energy_above_hull_meV_per_atom": 3, "magnetic_order": "none"}, "run_times": {"this_property": ["r²SCAN relaxation in a fixed cell for the elastic constants, 4 runs (18 atoms, 100 k-points): from 14 s (4 steps) to 21 s (5 steps) on 16 vCPUs (AMD EPYC), summing to 69 s.", "r²SCAN relaxation in a fixed cell for the elastic constants (18 atoms, 100 k-points, 1 step): 13 s on 4 vCPUs (AMD EPYC).", "Together these used 19 vCPU-minutes."]}}